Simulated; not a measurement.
{"formula": "CsCeCoS3", "space_group": "Cmcm", "property": "magnetic ground state among collinear orders", "method": {"name": "r²SCAN+rVV10", "program": "dft", "known_error": "On compounds of Ce, Yb and the actinides in our tests, it told rightly whether a magnet has a net moment or is an antiferromagnet in 29 of 41, and gave moments to 30 of 43 that have no magnetic order. Its competing phases and elements may have used any of our builds. Put on one zero, their energies agreed within 0.13 meV per atom in nine of ten, but about one magnetic run in fifty ended in another state."}, "notes": ["The moments are spins alone, and a site's is that within a sphere whose radius is about 0.4 of its atom's shortest bond.", "A label such as S1 counts that element's sites, in the structure's order.", "r²SCAN leaves the 4f electron of trivalent Ce at the Fermi level, which can make an insulator a metal. A partly filled 4f shell has several states in r²SCAN, and a calculation can end in one that is up to 0.1 eV per atom above the lowest.", "Without a U, r²SCAN+rVV10 can turn an insulating sulfide or selenide with moments into a metal, as r²SCAN did GaV₄S₈ in our tests, though most such metals had no gap in HSE06 either.", "r²SCAN+rVV10 can give a metal moments that are too large, or that the real one lacks, and can choose the wrong order.", "The moment on Ce is the spin alone, without the orbital moment, which opposes the spin and is usually larger."], "caution": "Some of these results are doubtful; see the notes after them.", "values": {"magnetic_order": "ferrimagnetic", "kind_of_order_is_decided_in_this_method": true, "net_moment_μB_per_formula_unit": 2.0, "magnetisation_T": 0.14, "site_moments_μB": {"Ce": -0.61, "Co": 2.19, "S1": 0.08, "S2": 0.07}, "spin_polarisation_at_fermi_level_percent": -100, "whole_band_gap_of_the_insulating_spin_eV": 2.14, "list_of_orders": [{"order": "spins opposed in none of the Co–Co pairs at 4.04 Å, none at 5.43 Å, none of the Ce–Ce pairs at 5.31 Å, all of the Ce–Co pairs at 3.38 Å and none at 7.52 Å", "energy_meV_per_magnetic_atom": -0.2}, {"order": "the ground state's order (spins opposed in none of the Co–Co pairs at 4.04 Å, none at 5.43 Å, none of the Ce–Ce pairs at 5.31 Å, all of the Ce–Co pairs at 3.38 Å and all at 7.52 Å)", "energy_meV_per_magnetic_atom": 0}, {"order": "spins opposed in all of the Co–Co pairs at 4.04 Å, all at 5.43 Å, none of the Ce–Ce pairs at 5.31 Å, half of the Ce–Co pairs at 3.38 Å and none at 7.52 Å (0.3 μB on Ce)", "energy_meV_per_magnetic_atom": 23}]}, "structure": {"cell": {"a": 4.037, "b": 15.207, "c": 10.627}, "sites": [["Cs", "4c", 0, 0.2641, 0.25], ["Ce", "4a", 0, 0, 0], ["Co", "4c", 0, 0.5372, 0.25], ["S", "4c", 0, 0.9505, 0.25], ["S", "8f", 0, 0.3833, 0.5684]], "relaxed_in": "r²SCAN+rVV10", "starting_structure": "a calculated one from the Alexandria database"}, "ground_state": {"method": "r²SCAN+rVV10", "program": "dft", "energy_above_hull_meV_per_atom": 0}, "notes_on_the_results": {"notes": ["By their coarse meshes of k-points, the list's energies can be several meV off.", "The polarisation is averaged over about 0.1 eV, and is negative since it favours the minority spin.", "Spins are opposed in all of the Ce–Co pairs at 3.38 Å and in none of the Ce–Ce pairs at 4.04 Å.", "This is the lowest state found from ten collinear starts. The list's distances and energies, per Ce or Co atom, are from rougher runs with fewer k-points, on the structure relaxed from parallel spins. The differences below zero are too small for those runs to tell, and the lowest had no final run. Some spins of a parallel start turned over by themselves, so there is no relaxed parallel state to compare with. The list leaves out further states, from +23 up.", "It is a half-metal, with its gap in the majority spin."]}}